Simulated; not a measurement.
{"formula": "Tc", "space_group": "P6_3/mmc", "property": "the elastic constants, and the bulk, shear and Young's moduli", "method": {"name": "small strains, starting from the crystal as relaxed in rev-vdW-DF2", "program": "VASP 6.6.1", "run_in": "rev-vdW-DF2", "as_run": ["VASP strained the relaxed crystal, in rev-vdW-DF2."], "in_general": "The cell is strained slightly along each independent direction, its atoms are relaxed, and the elastic constants are read from the stresses, in the ground state's own method and magnetic order. The moduli are Hill's means for a dense polycrystal at 0 K. They say how a perfect crystal gives at first, and nothing of when it yields or breaks. Our DFT code, VASP or ABINIT gives the forces and stresses, and our own scripts fit the constants to them. Outside our DFT code they also relax the atoms, and they correct VASP's stress for its cutoff."}, "notes": ["VASP strained the relaxed crystal, in rev-vdW-DF2."], "values": {"bulk_modulus_in_GPa": 311, "shear_modulus_in_GPa": 143, "Young's_modulus_in_GPa": 372}, "structure": {"cell": {"a": 2.74, "c": 4.384}, "sites": [["Tc", "2c", "1/3", "2/3", 0.25]], "relaxed_in": "rev-vdW-DF2", "starting_structure": "a measured one from the Crystallography Open Database"}, "notes_on_the_results": {"notes": ["Elastic constants in GPa (atoms relaxed under strains of about 2%, x along a and y in the plane of a and b): C₁₁ = 506, C₁₂ = 236, C₁₃ = 186, C₃₃ = 567, C₄₄ = 131.", "A polycrystal, by Hill's mean: bulk modulus 311 GPa, shear modulus 143 GPa, Young's modulus 372 GPa, Poisson's ratio 0.30."]}, "run_times": {"this_calculation": ["The learned potential PET-OMat, finite-difference Hessian to precondition DFT's relaxation, 4 runs (2 atoms): 1 to 10 s each on 4 vCPUs (AMD EPYC), summing to 21 s.", "VASP, rev-vdW-DF2 relaxation in a fixed cell for the elastic constants, 4 runs (2 atoms, 17,100 k-points): from 43 s (1 step) to 22 min (9 steps) on 16 vCPUs (AMD EPYC), summing to 40 min.", "Together these used 11 vCPU-hours."]}}